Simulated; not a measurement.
{"formula": "La5MgIr3O16", "space_group": "P-1", "property": "electric field gradients and quadrupole couplings", "method": {"name": "r²SCAN", "program": "dft", "known_error": "These runs use the DFT code's usual PAW data, as the ground state did."}, "notes": ["The gradients are for atoms at rest. Vzz is the tensor's principal value of largest size. A coupling is the size of eQVzz/h, for the isotope's tabulated quadrupole moment Q (Stone, IAEA, INDC(NDS)-0833, 2021). A site's number counts its element's sites in the structure's order.", "Spin–orbit coupling is left out, which can move the gradients at and beside Ir. In our tests it moved some heavy elements' by next to nothing, and Bi's in Bi₂Se₃ by over half.", "The gradients are those of the magnetic state, whose order, uneven filling of the orbitals or slight distortion can give a site a gradient or an asymmetry that the structure's symmetry forbids. Where it makes a site's atoms differ, the largest is given. An NQR line leaves out the hyperfine field of that order, which would split it.", "The gradient at Ir depends on how its open d shell is filled, which spin–orbit coupling, left out here, can change. In our tests on four salts of Fe with nearly degenerate d orbitals, the splittings were mostly 1.6 to 3 times too large.", "The remaining notes are on the crystal's structure and ground state.", "r²SCAN can choose the wrong magnetic order, or give one to a crystal that really has none."], "caution": "Some of these results are doubtful; see the notes after them.", "values": {"sites": {"La1": {"Vzz_1e21_V_per_m2": 16.0, "asymmetry": 0.11, "isotope": "139La", "quadrupole_coupling_size_MHz": 79.8, "highest_NQR_line_MHz": 17.1}, "La2": {"Vzz_1e21_V_per_m2": -13.8, "asymmetry": 0.36, "isotope": "139La", "quadrupole_coupling_size_MHz": 68.6, "highest_NQR_line_MHz": 14.5}, "La3": {"Vzz_1e21_V_per_m2": 9.89, "asymmetry": 0.94, "isotope": "139La", "quadrupole_coupling_size_MHz": 49.3, "highest_NQR_line_MHz": 9.55}, "Mg": {"Vzz_1e21_V_per_m2": 0.62, "asymmetry": 0.81, "isotope": "25Mg", "quadrupole_coupling_size_MHz": 2.97, "highest_NQR_line_MHz": 0.811}, "Ir1": {"Vzz_1e21_V_per_m2": 6.27, "asymmetry": 0.59, "Vzz_axis": "at 23° to its shortest bond (to O)", "isotope": "191Ir", "quadrupole_coupling_size_MHz": 124, "highest_NQR_line_MHz": 65.4}, "Ir2": {"Vzz_1e21_V_per_m2": -35.5, "asymmetry": 0.3, "Vzz_axis": "towards a neighbouring O", "isotope": "191Ir", "quadrupole_coupling_size_MHz": 701, "highest_NQR_line_MHz": 356}, "O1": {"Vzz_1e21_V_per_m2": 4.4, "asymmetry": 0.21, "isotope": "17O", "quadrupole_coupling_size_MHz": 2.73, "highest_NQR_line_MHz": 0.811}, "O2": {"Vzz_1e21_V_per_m2": 8.91, "asymmetry": 0.28, "isotope": "17O", "quadrupole_coupling_size_MHz": 5.52, "highest_NQR_line_MHz": 1.63}, "O3": {"Vzz_1e21_V_per_m2": 8.17, "asymmetry": 0.19, "isotope": "17O", "quadrupole_coupling_size_MHz": 5.06, "highest_NQR_line_MHz": 1.51}, "O4": {"Vzz_1e21_V_per_m2": 9.17, "asymmetry": 0.07, "isotope": "17O", "quadrupole_coupling_size_MHz": 5.68, "highest_NQR_line_MHz": 1.7}, "O5": {"Vzz_1e21_V_per_m2": 8.65, "asymmetry": 0.33, "isotope": "17O", "quadrupole_coupling_size_MHz": 5.35, "highest_NQR_line_MHz": 1.57}, "O6": {"Vzz_1e21_V_per_m2": 8.11, "asymmetry": 0.18, "isotope": "17O", "quadrupole_coupling_size_MHz": 5.02, "highest_NQR_line_MHz": 1.5}, "O7": {"Vzz_1e21_V_per_m2": -12.3, "asymmetry": 0.32, "isotope": "17O", "quadrupole_coupling_size_MHz": 7.6, "highest_NQR_line_MHz": 2.23}, "O8": {"Vzz_1e21_V_per_m2": 9.83, "asymmetry": 0.23, "isotope": "17O", "quadrupole_coupling_size_MHz": 6.09, "highest_NQR_line_MHz": 1.81}}}, "structure": {"cell": {"a": 5.665, "b": 5.68, "c": 9.987, "alpha": 93.99, "beta": 93.48, "gamma": 91.37}, "sites": [["La", "1a", 0, 0, 0], ["La", "2i", 0.0317, 0.5101, 0.7026], ["La", "2i", 0.4849, 0.9733, 0.2997], ["Mg", "1h", 0.5, 0.5, 0.5], ["Ir", "1b", 0, 0, 0.5], ["Ir", "2i", 0.4476, 0.4474, 0.1117], ["O", "2i", 0.071, 0.0726, 0.6866], ["O", "2i", 0.1961, 0.289, 0.4678], ["O", "2i", 0.2077, 0.6933, 0.1338], ["O", "2i", 0.2287, 0.2236, 0.178], ["O", "2i", 0.2915, 0.8017, 0.4986], ["O", "2i", 0.2988, 0.7842, 0.8652], ["O", "2i", 0.3187, 0.3112, 0.932], ["O", "2i", 0.4641, 0.461, 0.699]], "relaxed_in": "r²SCAN", "starting_structure": "a guess, made by putting other elements into another crystal's structure, and relaxing or resizing it with learned potentials"}, "ground_state": {"method": "r²SCAN", "program": "dft", "energy_above_hull_meV_per_atom": 0, "magnetic_order": "antiferromagnetic", "kind_of_order_is_decided_in_this_method": false}, "notes_on_the_results": {"notes": ["By Löwdin's projections in the DFT code, Ir1's d orbitals hold 6.78 electrons, and dxy + dx²−y² − (dxz + dyz)/2 − dz² is +0.41, with z along the axis of Vzz; Ir2's d orbitals hold 6.81 electrons, and dxy + dx²−y² − (dxz + dyz)/2 − dz² is −0.37, with z along the axis of Vzz. These counts move charge from anions to cations, so they compare only between sites with like neighbours, and to about 0.03 electron. A positive imbalance makes Vzz more positive, but uneven p orbitals, which aren't counted, often outweigh it.", "The gradient at Ir1 and Ir2 is less sure than the known error says.", "Where the asymmetry is near 1, Vzz's sign and axis say little.", "The remaining notes are on the crystal's structure and ground state.", "Without a U, the gap in r²SCAN of a compound with moments on an open d shell can be several times too narrow.", "The ground state leaves out spin–orbit coupling, which is strong on Ir, and can change or remove the moments, and with them the order and any gap.", "By the formula's charges, its Ir has four 5d electrons, and in an octahedron spin–orbit coupling usually leaves such an ion with no moment (J = 0). So the real crystal may well have no moments on Ir, and no order of them. In our tests K₂OsBr₆ and Ba₂YIrO₆ kept their moments even with the coupling, though both are really non-magnetic (Warzanowski et al., doi:10.1103/PhysRevB.108.125120, 2023; and Hammerath et al., arXiv:1707.06027, 2017).", "A further run with spin–orbit coupling ended with markedly other moments than the ground state's, which may or may not be the coupling's doing."]}, "run_times": {"this_property": ["r²SCAN single point with electric field gradients (50 atoms, 192 k-points, spin-polarised): 4.2 min on 16 vCPUs (Intel Xeon).", "r²SCAN single point (50 atoms, 192 k-points, spin-polarised): 11 min on 16 vCPUs (AMD EPYC).", "Together these used 4.1 vCPU-hours."]}}